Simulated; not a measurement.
{"formula": "Cs2LaPaS4", "space_group": "P2/m", "property": "magnetic ground state among collinear orders", "method": {"name": "r²SCAN+rVV10", "program": "dft", "known_error": "On compounds of Ce, Yb and the actinides in our tests, it told rightly whether a magnet has a net moment or is an antiferromagnet in 29 of 41, and gave moments to 30 of 43 that have no magnetic order. Its competing phases and elements may have used any of our builds. Put on one zero, their energies agreed within 0.13 meV per atom in nine of ten, but about one magnetic run in fifty ended in another state."}, "notes": ["The moments are spins alone, and a site's is that within a sphere whose radius is about 0.4 of its atom's shortest bond.", "The values with spin–orbit coupling rest on a further run, with no atom moved and the spins started along c. All the others leave it out.", "Few compounds of Pa have been made, so a missing competing phase is likelier than usual.", "A partly filled 5f shell has several states in r²SCAN, and a calculation can end in one that is up to 0.1 eV per atom above the lowest, with another gap and another ranking of the magnetic orders.", "The moments on protactinium are the spins alone, without the orbital moment, which opposes the spin and is usually as large or larger. The real moments on protactinium, and their order, may be quite different, or they may vanish.", "r²SCAN puts the filled 5f levels of protactinium too high and the empty ones too low, which can close a gap.", "r²SCAN+rVV10 can give a metal moments that are too large, or that the real one lacks, and can choose the wrong order."], "caution": "Some of these results are doubtful; see the notes after them.", "structure": {"cell": {"a": 7.299, "b": 4.189, "c": 8.418, "beta": 106.74}, "sites": [["Cs", "1a", 0, 0, 0], ["Cs", "1e", 0.5, 0.5, 0], ["La", "1f", 0, 0.5, 0.5], ["Pa", "1g", 0.5, 0, 0.5], ["S", "2m", 0.2418, 0, 0.6902], ["S", "2n", 0.2812, 0.5, 0.3128]], "relaxed_in": "r²SCAN+rVV10", "starting_structure": "a calculated one from the Alexandria database"}, "values": {"magnetic_order": "antiferromagnetic", "kind_of_order_is_decided_in_this_method": true, "net_moment_μB_per_formula_unit": 0.0, "site_moments_μB": {"La": [0.06, -0.06], "Pa": [1.22, -1.22]}, "with_spin_orbit": {"sizes_of_spin_moments_μB": {"Pa": 1.09}}, "without_it_on_the_same_k_points": {"sizes_of_spin_moments_μB": {"Pa": 1.22}}, "list_of_orders": [{"order": "the ground state's order (spins opposed in none of the Pa–Pa pairs at 4.19 Å, none at 7.30 Å and all at 8.42 Å)", "energy_meV_per_magnetic_atom": -4.6}, {"order": "parallel spins", "energy_meV_per_magnetic_atom": 0}, {"order": "spins opposed in none of the Pa–Pa pairs at 4.19 Å, all at 7.30 Å and none at 8.42 Å", "energy_meV_per_magnetic_atom": 3.6}, {"order": "spins opposed in none of the Pa–Pa pairs at 4.19 Å, all at 7.30 Å and all at 8.42 Å", "energy_meV_per_magnetic_atom": 9.9}, {"order": "spins opposed in all of the Pa–Pa pairs at 4.19 Å, all at 7.30 Å and none at 8.42 Å", "energy_meV_per_magnetic_atom": 57}]}, "ground_state": {"method": "r²SCAN+rVV10", "program": "dft", "energy_above_hull_meV_per_atom": 32}, "notes_on_the_results": {"notes": ["By their coarse meshes of k-points, the list's energies can be several meV off.", "Spins are parallel out to 8.38 Å, and opposed in 1/3 of the Pa–Pa pairs at 8.42 Å and in all at 9.40 Å. The spins form alternating (001) layers, 8.1 Å apart.", "This is the lowest state found from ten collinear starts. The list's distances and energies, per Pa, are from rougher runs with fewer k-points, on the structure relaxed from parallel spins. With the full k-points, and relaxed only where that promised a gain, this state lies 6.2 meV per Pa below parallel spins. Relaxing this order promised next to no gain, so its structure is the one to which the parallel start relaxed. The list leaves out further states, from +29 up."]}}